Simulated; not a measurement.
{"formula": "ScPdAs", "space_group": "Pnma", "property": "electric field gradients and quadrupole couplings", "method": {"name": "r²SCAN", "program": "dft", "known_error": "In our tests on 74 crystals, 83 quadrupole couplings of various elements lay typically 10% from the measured ones, and within 25% four times in five, though small ones can be far off."}, "notes": ["The gradients are for atoms at rest. Vzz is the tensor's principal value of largest size. A coupling is the size of eQVzz/h, for the isotope's tabulated quadrupole moment Q (Stone, IAEA, INDC(NDS)-0833, 2021)."], "caution": "Some of these results are doubtful; see the notes after them.", "structure": {"cell": {"a": 6.733, "b": 3.937, "c": 7.732}, "sites": [["Sc", "4c", 0.0383, 0.25, 0.1878], ["Pd", "4c", 0.1384, 0.25, 0.5624], ["As", "4c", 0.238, 0.25, 0.8765]], "relaxed_in": "r²SCAN", "starting_structure": "a calculated one from the Alexandria database"}, "values": {"sites": {"Sc": {"Vzz_1e21_V_per_m2": -0.93, "asymmetry": 0.86, "isotope": "45Sc", "quadrupole_coupling_size_MHz": 4.96, "highest_NQR_line_MHz": 0.979}, "Pd": {"Vzz_1e21_V_per_m2": null}, "As": {"Vzz_1e21_V_per_m2": 8.99, "asymmetry": 0.23, "Vzz_axis": "at 22° to its shortest bond (to Pd)", "isotope": "75As", "quadrupole_coupling_size_MHz": 67.6, "highest_NQR_line_MHz": 34.1}}}, "ground_state": {"method": "r²SCAN", "program": "dft", "energy_above_hull_meV_per_atom": 0, "magnetic_order": "none"}, "notes_on_the_results": {"notes": ["In 10²¹ V/m², Vzz comes out as +0.29 (asymmetry 0.23) at Pd. That isn't given as a value, since it's what is left of large parts that cancel, on which our codes have disagreed.", "By Löwdin's projections, As's p orbital along the axis of Vzz holds 1.29 electrons, and the two across it 1.38 each on average. These counts move charge from anions to cations, so they compare only between sites with like neighbours, and to about 0.03 electron. In our tests an imbalance of under 0.2 electron followed the gradient poorly.", "At Sc, a coarser mesh of k-points may change the gradient by up to a quarter, or by 0.04 × 10²¹ V/m² where it is small.", "Where the asymmetry is near 1, Vzz's sign and axis say little.", "The remaining notes are on the crystal's structure and ground state.", "The ground state's bands, in r²SCAN, touch or overlap only slightly, and that functional can close a real gap."]}, "run_times": {"this_property": ["r²SCAN single point with electric field gradients, 2 runs (12 atoms): 11 s (450 k-points) and 18 s (896 k-points) on 16 vCPUs (AMD EPYC).", "r²SCAN single point (12 atoms, 450 k-points): 16 s on 16 vCPUs (AMD EPYC).", "Together these used 12 vCPU-minutes."]}}